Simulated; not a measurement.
{"formula": "CaAuGaAl2", "space_group": "I4mm", "property": "Mössbauer parameters", "of": {"nucleus": "197Au"}, "method": {"name": "r²SCAN", "program": "dft", "known_error": "Those of linear gold(I) were 11 to 38% too small, and those of square-planar gold(III) up to 1.9 mm/s off, most of all where the measured one is near zero."}, "notes": ["Spin–orbit coupling is left out, which can move the gradients at and beside Au. In our tests it moved some heavy elements' by next to nothing, and Bi's in Bi₂Se₃ by over half.", "The line was fitted to shifts from −1.47 to +2.45 mm/s, so one outside that range may be further off."], "structure": {"cell": {"a": 4.137, "c": 11.502}, "sites": [["Ca", "2a", 0, 0, 0], ["Au", "2a", 0, 0, 0.3827], ["Ga", "2a", 0, 0, 0.6063], ["Al", "4b", 0, 0.5, 0.2468]], "relaxed_in": "r²SCAN", "starting_structure": "a calculated one from the Open Quantum Materials Database"}, "values": {"sites": {"Au": {"isomer_shift_mm_per_s": null, "quadrupole_splitting_mm_per_s": -1.72, "Vzz_1e21_V_per_m2": -16.2, "asymmetry": 0, "Vzz_axis": "along c (towards a neighbouring Ga)"}}}, "ground_state": {"method": "r²SCAN", "program": "dft", "energy_above_hull_meV_per_atom": 0, "magnetic_order": "none"}, "notes_on_the_results": {"notes": ["The parameters are for atoms at rest. Velocities are for the γ ray of 77.3 keV. The splitting has the sign of eQVzz, for the ground level's tabulated quadrupole moment Q of +547 mb (Stone, IAEA, INDC(NDS)-0833, 2021).", "At Au the isomer shift comes out as +4.99 mm/s.", "At Au, a coarser mesh of k-points changes the quadrupole splitting by 0.15 mm/s.", "By Löwdin's projections in the DFT code, Au's d orbitals hold 9.56 electrons, and dxy + dx²−y² − (dxz + dyz)/2 − dz² is +0.02, with z along the axis of Vzz. These counts move charge from anions to cations, so they compare only between sites with like neighbours, and to about 0.03 electron. A positive imbalance makes Vzz more positive, but uneven p orbitals, which aren't counted, often outweigh it.", "The isomer shift is against a source in Pt, from the density at the nucleus by a straight line that is fitted to the measured shifts of 12 sites. It misses those by nearly a fifth of their range, so the shift isn't given as a value."]}, "run_times": {"this_property": ["r²SCAN single point with electric field gradients (5 atoms, 4,000 k-points): 82 s on 4 vCPUs (Intel Xeon).", "r²SCAN single point with electric field gradients on a coarser k-mesh as a check (5 atoms, 1,944 k-points): 20 s on 4 vCPUs (Intel Xeon).", "r²SCAN single point (5 atoms, 864 k-points): 14 s on 4 vCPUs (AMD EPYC).", "Together these used 7.7 vCPU-minutes."]}}